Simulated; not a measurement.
{"material": "amorphous Al₈₄La₈Si₈ oxide", "nominal_atomic_percent": {"Al": 33.07, "La": 3.15, "O": 60.63, "Si": 3.15}, "how_its_cells_were_made": "The learned potential PET-MAD-S 1.6 cooled 6 melts of about 100 atoms (starting temperature 3100 to 3700 K) at 68 to 82 K/ps, with its pressure corrected to DFT's, to 45% of their starting temperature, and then to 300 K in a few ps. VASP, in r²SCAN+rVV10 without spin, then relaxed each glass's atoms and volume at 0 K. Springs kept the hot anions from pairing. So fast a quench leaves more disorder than a real glass has, and the composition may really crystallise or unmix.", "cell": "Number 6 of 6. One cell's values scatter about the glass's.", "atoms_in_the_cell": {"Al": 33, "La": 3, "O": 62, "Si": 4}, "structure": {"method": "A learned potential's quench, last relaxed in r²SCAN+rVV10 by our DFT code.", "cubic_cell_side_angstrom": 10.573, "positions_angstrom": {"Al": [[4.75, 5.57, 2.22], [1.96, 10.38, 7.12], [9.27, 2.1, 2.05], [2.69, 4.84, 4.6], [7.34, 1.29, 9.14], [9.82, 1.31, 4.9], [2.08, 0.92, 2.09], [5.05, 0.34, 6.98], [4.61, 3.38, 5.55], [7.6, 0.64, 6.02], [0.85, 2.71, 0.37], [5.87, 10.07, 0.99], [8.7, 9.57, 9.86], [8.01, 9.46, 3.36], [3.9, 8.09, 6.69], [2.37, 1.47, 5.05], [0.48, 5.79, 6.5], [5.83, 6.05, 5.05], [9.53, 8.69, 7.17], [10.3, 9.77, 1.7], [10.23, 1.07, 7.98], [3.01, 8.74, 1.39], [4.97, 1.02, 3.74], [7.02, 3.17, 3.96], [4.81, 2.73, 8.72], [9.8, 6.81, 2.15], [6.09, 2.43, 1.31], [1.61, 5.18, 2.15], [6.65, 8.33, 6.27], [3.37, 0.36, 9.88], [5.47, 8.18, 3.54], [2.01, 8.22, 9.13], [8.71, 4.1, 10.0]], "La": [[1.35, 8.24, 4.36], [2.94, 5.51, 9.48], [7.74, 4.2, 6.88]], "O": [[8.05, 2.95, 8.87], [2.52, 1.46, 0.43], [8.98, 0.32, 2.04], [9.54, 6.62, 0.46], [2.3, 9.94, 8.87], [9.34, 1.52, 6.57], [5.52, 0.94, 2.04], [1.09, 4.28, 3.6], [8.99, 0.54, 9.1], [0.52, 2.42, 9.17], [3.37, 0.62, 6.24], [1.23, 4.52, 7.59], [4.35, 5.07, 5.31], [8.9, 8.06, 8.81], [0.86, 0.67, 4.67], [4.76, 7.62, 5.22], [5.25, 9.13, 7.19], [9.6, 2.78, 3.79], [7.02, 8.46, 4.5], [9.63, 3.19, 0.64], [5.25, 2.75, 4.0], [3.24, 7.33, 8.13], [1.6, 4.32, 0.63], [1.81, 6.13, 5.38], [3.02, 3.18, 8.73], [4.16, 9.82, 0.47], [3.8, 8.46, 2.89], [2.47, 7.68, 0.16], [5.78, 6.45, 3.24], [6.01, 2.11, 10.16], [6.52, 9.11, 2.28], [10.27, 7.38, 6.28], [0.97, 6.78, 2.42], [6.68, 0.87, 7.56], [8.59, 0.1, 4.53], [10.18, 9.27, 0.1], [7.38, 5.0, 0.13], [8.01, 9.4, 6.71], [9.95, 4.66, 5.62], [0.19, 9.97, 7.42], [9.52, 8.48, 2.81], [7.5, 2.33, 5.35], [7.52, 2.69, 2.31], [5.14, 4.46, 9.27], [4.36, 0.98, 8.61], [1.35, 1.67, 7.1], [6.96, 4.71, 4.71], [5.75, 0.31, 5.17], [9.34, 5.38, 3.06], [0.56, 1.76, 1.89], [1.55, 9.76, 2.03], [6.73, 6.56, 6.54], [4.89, 6.23, 0.55], [9.32, 5.34, 8.82], [7.07, 10.19, 10.28], [5.3, 4.02, 1.39], [3.19, 1.05, 3.47], [5.32, 3.05, 7.06], [0.71, 7.04, 8.88], [2.83, 3.15, 5.27], [3.21, 5.24, 2.88], [2.39, 8.9, 6.24]], "Si": [[5.82, 4.97, 0.06], [1.58, 3.01, 8.03], [9.77, 6.78, 9.46], [10.08, 4.35, 4.04]]}}, "density": {"method": "The volume that VASP's r²SCAN+rVV10 gave after the learned potential's quench.", "known_error": "It was 4% from the measured density (root mean square) in 45 oxide glasses and dense films.", "g_per_cm3": 3.39}, "thermal_conductivity": {"method": "Calculated by the harmonic theory of Allen and Feldman, in r²SCAN+rVV10 without spin, by our plane-wave PAW DFT code. That relaxed the cell's atoms again at its volume, to 0.003 eV/Å, and found its force constants by perturbation theory, at 500 eV and Γ. They were interpolated to 4×4×4 wavevectors, with the long-ranged forces of the Born charges. A mode's diffusivity sums its couplings to the others by the heat flux, and we gave that sum's delta function a Gaussian's standard deviation of 1.5 meV, which is four spacings of the lower half of the modes. The modes have Bose–Einstein statistics, and the structure is frozen at every temperature. Anharmonicity, the long free paths of sound waves, any electrons' heat and a film's interfaces are left out.", "known_error": "It usually reads low, and it failed its check on films. For about 55 bulk oxide glasses at room temperature, it gave a median 0.8 of the measured value, and 0.65 to 1.1 for eight in ten. About a quarter of those were measured as diffusivities, which we multiplied by our own heat capacities. For 19 oxide and nitride films the median was 0.8 too, but that range was 0.5 to 1.6, and it predicted the changes between one laboratory's films no better than assuming none. In–Zn and In–Ga–Zn oxides read 0.45 to 0.75, and no oxide of Hf or Zr could be checked. Other temperatures are nearly unchecked, and the cold values can be much lower still, as Si₃N₄'s was at 100 K.", "at_300_k_w_per_m_k": 1.23, "along_x_y_and_z_at_300_k_w_per_m_k": [1.31, 1.16, 1.22], "by_temperature_w_per_m_k": {"100 K": 0.483, "150 K": 0.756, "200 K": 0.965, "250 K": 1.12, "300 K": 1.23, "400 K": 1.38, "500 K": 1.46, "600 K": 1.52}}, "dielectric_response": {"method": "Perturbation theory in r²SCAN+rVV10 by our DFT code, on a shifted 2×2×2 mesh, with the ions' part from the harmonic modes at Γ. One soft mode can dominate that part in a cell.", "known_error": "These weren't themselves checked against measurements. In 356 oxide cells both constants were a median 2% above those of a method in VASP, whose static constant erred by about 25% against measured oxides. That one was 1.6 to 1.8 times too high for five of nine films with much La or Zr, and only 0.4 to 0.6 of the four highest measured constants, those of Nb₂O₅, SrTa₂O₆, LaLuO₃ and a bismuth borate.", "electronic_dielectric_constant": 2.87, "static_dielectric_constant": 9.77, "mean_born_charges_e": {"Al": 2.76, "La": 3.9, "O": -1.86, "Si": 3.11}}, "run_times": ["r²SCAN+rVV10 relaxation, perturbation theory with a field and Allen–Feldman sums in our DFT code (102 atoms): 399 s on 16 vCPUs (AMD EPYC)."]}